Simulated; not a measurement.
{"formula": "Ge3N4", "space_group": "Fd-3m", "property": "point defect", "of": {"defect": "Cr on Ge's site", "site": ["Ge", "8a", 0.125, 0.125, 0.125]}, "method": {"name": "r²SCAN supercell at one k-point, searched from several starting structures in PBEsol, corrected for its size, and set against HSE06's band edges", "program": "VASP 6.6.1, with our DFT code for the band edges and the permittivity, and pydefect 0.10.1 for the correction", "known_error": "Twenty-nine levels of Ti to Cu, nearly all in tetrahedral semiconductors, were 0.2 eV from measured ones on average, but both in gaps of over 3.5 eV were 0.8 too high; formation energies were 0.5 eV off for Schottky and Frenkel pairs, nearly all in halides, and a like calculation of neutral oxygen vacancies was 0.8 eV off."}, "notes": ["The remaining notes are on the crystal's structure and ground state.", "The gap in r²SCAN is typically 20 to 30% too narrow, by our tests."], "caution": "Some of these results are doubtful; see the notes after them.", "values": {"host_band_gap_eV": 3.44, "stable_charges": [2, 0, -1, -2], "further_charges_may_be_stable": true, "transition_levels": [{"charges": "+2/0", "above_valence_band_eV": 1.22, "below_conduction_band_eV": 2.22}, {"charges": "0/-1", "above_valence_band_eV": 2.67, "below_conduction_band_eV": 0.77}, {"charges": "-1/-2", "above_valence_band_eV": 3.42, "below_conduction_band_eV": 0.02}], "formation_energy_with_fermi_level_at_valence_band_top_eV": {"+2": -0.76, "+1": 0.47, "0": 1.68, "-1": 4.35, "-2": 7.77, "-3": 11.85}, "formation_energy_with_fermi_level_in_mid_gap_eV": 1.68, "growth_for_these_energies": {"chemical_potentials_from_elements_at_0_K_eV": {"Cr": -1.63, "Ge": 0.0}, "in_equilibrium_with": ["elemental Ge", "solid CrN from the Materials Project"]}, "unpaired_electrons": {"+2": 0, "0": 2, "-1": 3, "-2": 4}, "capture_of_a_carrier": {"charge_before": 2, "captures": "electron", "zero_phonon_line_eV": 2.21, "relaxation_energy_eV": 0.51, "mean_phonon_energy_meV": 94, "huang_rhys_factor": 5.5, "classical_barrier_to_nonradiative_capture_eV": 1.39, "emission_peak_if_radiative_eV": 1.69, "emission_width_at_300_K_eV": 0.53}}, "structure": {"origin_choice": 2, "cell": {"a": 8.215}, "sites": [["Ge", "8a", 0.125, 0.125, 0.125], ["Ge", "16d", 0.5, 0.5, 0.5], ["N", "32e", 0.2581, 0.2581, 0.2581]], "relaxed_in": "r²SCAN", "starting_structure": "a calculated one from the Materials Project"}, "ground_state": {"method": "r²SCAN", "program": "our DFT code", "energy_above_hull_meV_per_atom": 108, "magnetic_order": "none"}, "notes_on_the_results": {"notes": ["Charges from +2 to −4 were calculated, in a supercell of 84 atoms whose images lie 10.1 Å apart. There, at one mean-value k-point, away from Γ, VASP relaxed 32 defect structures with PBEsol, and then, with r²SCAN, the best at each charge that the defect held. A relaxation stops, often at its first step in the second functional, once it is predicted to gain under 4 meV more in the first or 8 meV in the second, and that gain is counted. One that runs out of steps may have up to 50 meV left. The size correction (after Kumagai and Oba) uses a static permittivity of 14.8. Of two sites it is on the one that is lowest at a charge of +2, by 1.00 eV in PBEsol. Its other charges were started only there, and on another site its levels may differ.", "Aligned by the mean electrostatic potential, HSE06's valence-band top lies 0.55 eV below r²SCAN's, and its conduction-band bottom 0.21 eV above r²SCAN's, whose gap is 2.68 eV with the supercell's settings. Unless it is said below, a deep level stays put while those edges move, so its depth changes by that edge's shift.", "The level (+2/0) takes more than one electron at once, but there the charge +1 lies 0.01 eV higher, so near that a negative U isn't shown.", "At a charge of +2, it has 4 N at 1.76 Å, where Ge had 4 N at 1.89 Å. At a charge of 0, with two unpaired electrons and 88% of the atoms' spin on one Cr, it has 4 N at 1.88 Å, where Ge had 4 N at 1.89 Å. At a charge of −1, with three unpaired electrons and 88% of the atoms' spin on one Cr, it has 4 N at 1.94 Å, where Ge had 4 N at 1.89 Å. At a charge of −2, with four unpaired electrons and 85% of the atoms' spin on one Cr, it has 4 N at 1.96 to 2.01 Å, where Ge had 4 N at 1.89 Å.", "By these energies the crystal can't form from N₂ at 1000 K and 1 bar (−1.03 eV for N), so the growth that needs the least of that gas is taken, whether or not it is the best.", "At a charge of +2 the defect can capture an electron from the conduction-band bottom, which frees 2.21 eV. The atoms then move, by 0.7 amu^½ Å in mass-weighted distance, and give 0.51 eV to phonons, so the emission peaks at 1.69 eV. Of that relaxation, 0.16 eV is the correction for the cell's size, mostly for the ions' polarisation beyond it. The motion and its forces are only those within the cell. By the forces that set off that motion, the phonons' mean energy is 94 meV, and so the Huang–Rhys factor is 5.5. That makes the band 0.52 eV wide at half its height in the cold, and 0.53 eV at 300 K. The two states' parabolas cross 1.4 eV up, which is the classical barrier to capture without light. Any error in HSE06's gap passes into these energies. This capture is at the level (+2/+1), 1.23 eV above the valence-band top and 2.21 eV below the conduction-band bottom. That isn't among the levels above, since the state at a charge of +1 misses being stable by 0.01 eV where it comes nearest. In that state, with one unpaired electron and 80% of the atoms' spin on one Cr, it has 4 N at 1.82 Å, where Ge had 4 N at 1.89 Å. Stiff modes rule the phonons' mean energy, so the Huang–Rhys factor is a lower bound. This isn't the light of a transition within Cr's own d or f shells, which wasn't calculated. In our tests in GaN, this method's emission peaks were 0.15 to 0.9 eV too low.", "Where Cr has a partly filled d or f shell, its levels are less sure, since r²SCAN misplaces such a shell. That near the conduction-band bottom, and at so high a charge, (−1/−2) may not lie in the gap at all, given the error of the correction for the cell's size.", "With the Fermi level at the valence-band top, the formation energy is 18.71 eV at a charge of −4. By these runs that charge is never stable, and in a larger cell the defect may not keep it.", "With the Fermi level less than 0.38 eV above the valence-band top its energy is below zero, so it would form until it had pushed the Fermi level back.", "At a charge of −3, where it isn't stable, the last carriers may be the band's own, which only so small a cell holds near the defect. The level (−1/−2) lies inside r²SCAN's own conduction band, and would leave the gap if it moved with that edge to HSE06's. Only the nearest neighbours are listed, so longer bonds may be left out. HSE06 often makes so wide a gap too narrow, by a few tenths of an eV or, in the widest, by over 2 eV, so levels may lie further from one edge or both than is given, and one just inside the true gap may be missed. The edges' error also passes into the formation energies of charged states, and of those with a shallow or localised carrier.", "The remaining notes are on the crystal's structure and ground state.", "The crystal lies 108 meV per atom above another structure of this formula, one from the Materials Project in space group P31c."]}, "run_times": {"this_property": ["Our DFT code, r²SCAN single point (14 atoms, 4×4×4 k-mesh): 5 s on 4 vCPUs (AMD EPYC).", "Our DFT code, HSE06 single point with band energies (14 atoms, 4×4×4 k-mesh, bands at 1 k-point): 16 s on 16 vCPUs (AMD EPYC).", "Our DFT code, r²SCAN single point with band energies (14 atoms, 5×5×5 k-mesh, bands at 4 k-points): 6 s on 4 vCPUs (AMD EPYC).", "Our DFT code, r²SCAN DFPT Γ-point phonons, permittivity and Born charges with their ground state (14 atoms, 5×5×5 k-mesh, further k-points of its own for the field's response): 42 s on 4 vCPUs (AMD EPYC 9R45).", "pydefect, finite-size charge corrections, 34 runs: 2 to 3 s each on 4 vCPUs, summing to 77 s.", "Its runs, timed or not, include those on the perfect crystal, and any on an element, but not those behind its hull of competing phases."]}}